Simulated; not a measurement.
{"material": "amorphous SiO₂/largely crystalline HfO₂ with an oxide layer of 75% Sr and 25% Li", "family": "dipole layers between amorphous silica and largely crystalline hafnia", "design": {"dopant": "Sr", "codopant": "Li", "share": 25}, "added_cations_1e14_per_cm2": {"Li": 1.81, "Sr": 5.44}, "method": "Learned potentials made this structure. NEP89 quenched the two films, and PET-MAD relaxed them, and then, with every mass set to 25 u, melted the middle of the stack at 5000 K, held it at 3200 K for 4.5 ps, cooled it to 1400 K in 9 ps and then to 100 K, and relaxed it. r²SCAN at 500 eV (PAW, Γ point, dipole correction) then relaxed it for up to 12 steps, towards 0.12 eV/Å. Atoms tagged 0 stayed where the potentials put them, and those tagged 2 moved as one body. The undoped stacks' and crystalline oxides' values were calculated beforehand in the DFT code, with the same PAW files. A threshold shift is the vacuum step of a blank, which is the same stack with a layer of HfO₂, less this stack's.", "check_against_measurements": "This method missed its check: for six elements, differences between mean shifts were 0.32 V off, where 0.25 was allowed and predicting no change gives 0.44. That supports a large change's direction, and not its size. The other quantities are unchecked. No measured shift was compared for Li. Measured with Sr alone, in other stacks: the most negative of five caps of unknown dose (Kirsch et al., Applied Physics Letters, 2008), whose shifts were 0.25 to 0.6 V in size (Sivasubramani et al., VLSI Symposium 2007).", "limits": "There is no silicon channel, gate metal or fixed charge, and the layer was put at the interface by hand. The potentials have no explicit long-range electrostatics. PET-MAD's energies favour large dipoles more than r²SCAN's do, so it probably exaggerates differences between layers. The slab's free faces can set its gap. The melt's height is fixed by an assumed volume for each oxide, which the added thickness mostly repeats.", "note": "This is one small glass. Its step scatters from glass to glass by 0.6 to 1.2 V, depending on the layer, so only the mean of many is a prediction. A state's shares are as the DFT code divides it among the atoms, and another division would give other shares.", "zero_of_the_shifts": "The blank only adds HfO₂ to HfO₂, which should shift nothing, yet its vacuum step lies 0.26 ± 0.05 V from that of the stack with no layer, for an unknown cause. So the zero of these shifts is unsure by about that much, and those from the blank were mostly more negative than the measured ones.", "threshold_shift_of_all_cells_V": {"mean": -1.219, "standard_error": 0.075, "cells": 128, "mean_from_the_stack_with_no_layer": -0.954}, "r2SCAN": {"vacuum_step_hafnia_less_silica_eV": -0.968, "slab_gap_eV": 3.427, "highest_filled_state_shares": {"O": 0.89, "Si": 0.0, "Hf": 0.0, "Li": 0.02, "Sr": 0.08}, "lowest_empty_state_shares": {"O": 0.39, "Si": 0.0, "Hf": 0.61, "Li": 0.0, "Sr": 0.0}, "threshold_shift_V": -0.655, "largest_force_left_eV_per_angstrom": 0.96, "dopants": {"Li": {"effective_coordination_number": 3.36, "oxygen_bond_angstrom": 1.885, "share_of_its_oxygens_on_Si": 0.83, "share_of_its_oxygens_on_Hf": 0.0}, "Sr": {"effective_coordination_number": 5.18, "oxygen_bond_angstrom": 2.503, "share_of_its_oxygens_on_Si": 0.68, "share_of_its_oxygens_on_Hf": 0.4}}, "Si_O_Si_bridges": 43, "oxygens_on_one_Si": 10, "O_O_bonds": 0}, "structure_from_the_learned_potentials": {"cell_angstrom": [10.5, 10.5, 28.0], "elements": "O Si O Si O O O Si Si Si Si O O O O O O O Si O O O O O O O O Si Si O O O Si Si Si Si O O O O O Si O Si Si O O Si O O O Si Si Si O O Si O O O O O O O O O O Si Si O O Si O O O O Hf O Hf O Hf O O O O O O O Hf O O O O Hf O Hf Hf Hf Hf Hf O O O O O O O O Hf Hf O O O O O O O O Hf Hf O O Hf O Hf O O Hf O Hf O Hf O O Hf O Hf O Hf Hf O Hf O O Li Sr Sr Sr O O Li Sr O O O O O Sr Sr", "tags": "111000110111011110001100110111010010110011110001111000000001000001000001122112111111121221121221221122221211112111222112122222222112112122121122111111111111111", "positions_angstrom": [[10.242, 3.073, 10.224], [2.935, 2.093, 12.248], [6.516, 2.469, 9.891], [8.991, 2.382, 6.289], [5.299, 9.043, 7.189], [9.316, 6.219, 5.203], [2.197, 0.888, 13.122], [9.376, 2.052, 11.105], [4.609, 7.704, 7.771], [1.174, 4.492, 13.109], [6.643, 2.593, 11.549], [2.032, 9.985, 10.208], [9.418, 9.768, 7.551], [10.08, 1.093, 12.13], [7.147, 5.44, 9.803], [0.538, 5.229, 11.717], [4.099, 5.334, 9.6], [3.86, 3.095, 8.077], [1.38, 1.75, 6.648], [6.755, 5.609, 5.196], [1.763, 3.195, 12.281], [4.821, 7.816, 9.359], [10.026, 8.776, 5.202], [5.055, 3.831, 5.937], [6.046, 4.09, 11.925], [8.646, 1.062, 9.958], [8.08, 2.36, 7.643], [4.222, 6.723, 10.426], [0.374, 4.553, 10.23], [4.128, 9.543, 11.889], [10.437, 7.407, 7.401], [6.367, 1.218, 12.294], [5.292, 5.45, 5.869], [2.692, 6.386, 6.22], [2.62, 0.792, 9.42], [8.342, 5.941, 8.829], [5.41, 6.548, 11.517], [9.79, 5.574, 9.536], [0.071, 2.704, 6.562], [8.96, 0.892, 5.585], [1.792, 4.323, 9.506], [1.842, 9.974, 13.85], [10.487, 3.831, 13.975], [2.731, 9.016, 11.366], [9.948, 10.167, 6.053], [8.339, 5.241, 7.388], [8.464, 3.611, 5.37], [7.487, 1.592, 8.929], [8.414, 9.183, 12.164], [1.624, 8.908, 12.616], [4.143, 2.581, 13.139], [4.161, 2.634, 6.555], [5.199, 0.071, 7.703], [8.218, 5.172, 5.769], [0.951, 0.298, 6.05], [2.693, 2.35, 5.883], [10.4, 7.28, 5.77], [2.547, 5.174, 7.313], [3.906, 0.121, 8.682], [10.202, 8.665, 9.823], [8.208, 7.57, 8.67], [5.4, 6.366, 7.236], [3.919, 6.022, 5.186], [6.625, 0.3, 8.411], [1.715, 1.569, 8.212], [3.095, 1.78, 10.636], [4.995, 1.237, 6.577], [9.597, 8.398, 8.401], [3.162, 4.442, 8.641], [3.12, 7.67, 7.114], [1.366, 6.71, 5.369], [6.724, 5.519, 11.395], [8.276, 2.461, 18.228], [1.755, 9.75, 22.81], [1.756, 6.252, 22.814], [2.629, 6.257, 19.017], [3.917, 4.538, 18.703], [1.753, 2.75, 22.81], [6.548, 9.542, 17.294], [2.805, 2.74, 18.961], [4.045, 1.012, 18.6], [5.599, 0.992, 17.265], [5.324, 2.825, 19.123], [5.225, 6.236, 19.078], [2.84, 1.308, 16.839], [4.16, 4.502, 20.8], [7.642, 4.811, 17.693], [9.409, 4.508, 20.799], [2.906, 8.001, 22.386], [5.284, 9.709, 19.142], [0.113, 9.74, 19.23], [9.413, 8.0, 20.801], [0.336, 0.996, 17.146], [2.902, 1.001, 22.383], [6.681, 1.003, 20.997], [1.341, 6.252, 17.491], [0.32, 9.75, 21.28], [5.57, 6.252, 21.285], [3.872, 8.014, 18.636], [9.396, 8.195, 18.604], [9.406, 1.007, 20.798], [1.435, 4.502, 20.996], [9.446, 9.754, 22.748], [9.444, 2.755, 22.75], [8.254, 10.018, 18.289], [9.448, 6.252, 22.756], [2.248, 5.369, 13.854], [10.302, 6.26, 19.026], [1.717, 9.738, 16.67], [9.299, 4.324, 18.631], [6.685, 4.504, 20.994], [0.067, 4.452, 17.136], [2.576, 7.78, 16.984], [5.182, 8.022, 17.095], [4.156, 1.002, 20.8], [7.007, 6.252, 22.813], [4.197, 9.753, 22.758], [5.121, 4.468, 17.066], [6.509, 2.916, 17.269], [8.152, 1.003, 22.382], [2.827, 9.823, 18.463], [4.197, 6.25, 22.753], [8.156, 8.001, 22.384], [1.44, 8.002, 20.994], [2.902, 4.5, 22.384], [7.004, 2.754, 22.811], [6.687, 8.001, 20.996], [5.566, 2.753, 21.284], [7.006, 9.751, 22.811], [9.574, 0.951, 18.681], [2.958, 9.695, 15.01], [5.568, 9.751, 21.285], [0.166, 2.763, 19.147], [7.705, 7.656, 17.685], [0.317, 2.752, 21.281], [6.456, 5.948, 15.2], [8.154, 4.503, 22.384], [1.431, 1.001, 20.993], [1.521, 2.757, 17.454], [0.319, 6.253, 21.284], [0.161, 8.085, 17.091], [6.324, 6.262, 17.064], [4.162, 8.008, 20.803], [4.194, 2.752, 22.752], [9.639, 10.043, 10.951], [6.387, 9.48, 11.087], [9.89, 7.419, 11.838], [8.167, 4.438, 14.206], [6.679, 2.788, 15.353], [0.533, 10.053, 14.802], [0.563, 2.067, 13.346], [5.056, 0.767, 14.503], [6.887, 9.9, 15.457], [7.937, 5.958, 12.293], [2.841, 7.407, 10.904], [8.239, 2.948, 11.855], [2.535, 4.552, 17.088], [8.677, 0.008, 13.978], [4.456, 4.67, 14.426]]}, "structure_after_r2SCAN": {"cell_angstrom": [10.5, 10.5, 28.0], "elements": "O Si O Si O O O Si Si Si Si O O O O O O O Si O O O O O O O O Si Si O O O Si Si Si Si O O O O O Si O Si Si O O Si O O O Si Si Si O O Si O O O O O O O O O O Si Si O O Si O O O O Hf O Hf O Hf O O O O O O O Hf O O O O Hf O Hf Hf Hf Hf Hf O O O O O O O O Hf Hf O O O O O O O O Hf Hf O O Hf O Hf O O Hf O Hf O Hf O O Hf O Hf O Hf Hf O Hf O O Li Sr Sr Sr O O Li Sr O O O O O Sr Sr", "tags": "111000110111011110001100110111010010110011110001111000000001000001000001122112111111121221121221221122221211112111222112122222222112112122121122111111111111111", "positions_angstrom": [[10.252, 3.072, 10.266], [2.862, 2.052, 12.251], [6.488, 2.509, 9.782], [8.991, 2.382, 6.289], [5.299, 9.043, 7.189], [9.316, 6.219, 5.203], [2.067, 0.81, 13.003], [9.356, 2.002, 11.057], [4.609, 7.704, 7.771], [0.804, 4.4, 13.199], [6.559, 2.505, 11.436], [1.998, 9.913, 10.018], [9.418, 9.768, 7.551], [10.102, 0.993, 11.99], [7.136, 5.449, 9.797], [0.458, 5.185, 11.761], [4.164, 5.282, 9.564], [3.86, 3.095, 8.077], [1.38, 1.75, 6.648], [6.755, 5.609, 5.196], [1.982, 3.395, 12.578], [4.832, 7.791, 9.355], [10.026, 8.776, 5.202], [5.055, 3.831, 5.937], [5.982, 4.002, 11.841], [8.652, 1.059, 9.877], [8.08, 2.36, 7.643], [4.235, 6.667, 10.385], [0.356, 4.559, 10.239], [3.997, 9.436, 11.774], [10.437, 7.407, 7.401], [6.233, 1.083, 12.039], [5.292, 5.45, 5.869], [2.692, 6.386, 6.22], [2.59, 0.778, 9.381], [8.342, 5.941, 8.829], [5.367, 6.48, 11.518], [9.788, 5.565, 9.527], [0.071, 2.704, 6.562], [8.96, 0.892, 5.585], [1.804, 4.371, 9.551], [1.591, 9.827, 13.532], [10.163, 3.425, 13.719], [2.635, 8.907, 11.152], [9.948, 10.167, 6.053], [8.339, 5.241, 7.388], [8.464, 3.611, 5.37], [7.476, 1.593, 8.898], [8.289, 9.186, 11.981], [1.426, 8.821, 12.267], [4.168, 2.338, 13.086], [4.161, 2.634, 6.555], [5.199, 0.071, 7.703], [8.218, 5.172, 5.769], [0.951, 0.298, 6.05], [2.693, 2.35, 5.883], [10.4, 7.28, 5.77], [2.547, 5.174, 7.313], [3.906, 0.121, 8.682], [10.218, 8.603, 9.823], [8.208, 7.57, 8.67], [5.4, 6.366, 7.236], [3.919, 6.022, 5.186], [6.625, 0.3, 8.411], [1.715, 1.569, 8.212], [2.906, 1.795, 10.629], [4.995, 1.237, 6.577], [9.597, 8.398, 8.401], [3.162, 4.442, 8.641], [3.12, 7.67, 7.114], [1.366, 6.71, 5.369], [6.683, 5.446, 11.389], [7.911, 2.091, 17.928], [1.445, 9.306, 22.209], [1.446, 5.808, 22.213], [2.355, 5.739, 18.238], [3.63, 4.043, 18.101], [1.444, 2.306, 22.209], [6.242, 9.069, 16.734], [2.51, 2.301, 18.421], [3.752, 0.565, 18.031], [5.287, 0.557, 16.654], [5.03, 2.344, 18.559], [4.952, 5.752, 18.498], [2.48, 0.813, 16.356], [3.85, 4.058, 20.2], [7.479, 4.373, 16.914], [9.1, 4.064, 20.198], [2.596, 7.557, 21.785], [4.992, 9.281, 18.549], [-0.175, 9.313, 18.595], [9.104, 7.556, 20.2], [-0.059, 0.646, 16.59], [2.592, 0.556, 21.782], [6.371, 0.559, 20.396], [1.099, 5.762, 16.599], [0.01, 9.306, 20.68], [5.261, 5.808, 20.684], [3.534, 7.544, 18.049], [9.144, 7.74, 17.97], [9.097, 0.563, 20.197], [1.125, 4.058, 20.395], [9.136, 9.31, 22.148], [9.134, 2.31, 22.149], [7.964, 9.581, 17.655], [9.138, 5.808, 22.155], [1.368, 5.43, 14.337], [10.027, 5.83, 18.356], [1.356, 9.321, 16.247], [9.042, 3.926, 18.044], [6.375, 4.059, 20.394], [-0.203, 3.959, 16.536], [2.258, 7.41, 16.414], [4.861, 7.552, 16.547], [3.846, 0.558, 20.199], [6.697, 5.808, 22.212], [3.887, 9.309, 22.157], [4.902, 3.939, 16.499], [6.297, 2.415, 16.746], [7.842, 0.558, 21.781], [2.522, 9.363, 17.985], [3.887, 5.805, 22.153], [7.846, 7.557, 21.783], [1.13, 7.557, 20.393], [2.593, 4.056, 21.783], [6.694, 2.31, 22.21], [6.377, 7.556, 20.395], [5.257, 2.309, 20.683], [6.696, 9.306, 22.21], [9.205, 0.539, 18.116], [2.656, 9.313, 14.623], [5.258, 9.307, 20.684], [-0.132, 2.346, 18.572], [7.413, 7.212, 17.121], [0.007, 2.308, 20.68], [5.985, 5.584, 14.697], [7.844, 4.058, 21.783], [1.121, 0.557, 20.393], [1.208, 2.307, 16.92], [0.009, 5.809, 20.684], [-0.177, 7.67, 16.398], [6.037, 5.815, 16.583], [3.852, 7.563, 20.202], [3.884, 2.307, 22.152], [9.601, 9.989, 10.878], [6.342, 9.437, 10.898], [9.724, 7.413, 11.916], [7.937, 4.185, 14.144], [6.992, 2.13, 15.024], [0.245, 9.878, 14.389], [0.426, 1.782, 13.377], [4.754, 0.18, 14.008], [6.58, 9.392, 14.903], [7.898, 5.838, 12.301], [2.802, 7.289, 10.77], [8.151, 2.785, 11.814], [2.325, 3.989, 16.411], [8.363, 0.112, 13.817], [3.92, 4.518, 14.16]]}, "run_times": ["melt and quench of 2 cells with the learned potential PET-MAD, 64 runs (159 atoms): 2,457 to 6,247 s each on 4 vCPUs (AMD EPYC, Intel Xeon).", "r²SCAN relaxation, 128 runs (159 atoms): 148 to 805 s each on 16 vCPUs (AMD EPYC, Intel Xeon).", "HSE06 single point, 4 runs (159 atoms): 485 to 818 s each on 16 vCPUs (AMD EPYC, Intel Xeon)."]}